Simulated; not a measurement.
{"formula": "SrCa2O3", "space_group": "P-3m1", "property": "point defect", "of": {"defect": "interstitial H"}, "method": {"name": "DD-RSH-CAM supercell at one k-point, with the atoms held where r²SCAN left them after a search in PBEsol, and corrected for its size", "program": "VASP 6.6.1, with our DFT code for the band gap and the permittivities, and pydefect 0.10.1 for the correction", "known_error": "Hydrogen's levels were 0.13 eV from measured ones on average in eight semiconductors, though in wide gaps it came out deep where a shallow state is also seen."}, "notes": ["Charges from +1 to −1 were calculated, in a supercell of 54 atoms whose images lie 10.4 Å apart. There, at one mean-value k-point, away from Γ, VASP relaxed twelve defect structures with PBEsol, and then, with r²SCAN, the best at each charge that the defect held. A relaxation stops, often at its first step in the second functional, once it is predicted to gain under 4 meV more in the first or 8 meV in the second, and that gain is counted. One that runs out of steps may have up to 50 meV left. The size correction (after Kumagai and Oba) uses a static permittivity of 15.2 to 15.3 by axis.", "VASP then ran DD-RSH-CAM on four of the defect's structures and on the perfect cell, with the atoms held. Those are the states that were stable in r²SCAN or might become so, and the hybrid hasn't tested any other charge. The valence-band top is the perfect cell's highest level, moved by r²SCAN's step from its k-point to the true top, and the gap of 6.7 eV is DD-RSH-CAM's by our DFT code. DD-RSH-CAM's share of exact exchange falls from 100% at short range to 28% at long range, which is the inverse of the crystal's electronic permittivity, and is half way between at 0.3 Å.", "Only its likeliest places were calculated, so a lower one may have been missed. Only the nearest neighbours are listed, so longer bonds may be left out.", "In our tests on nine oxides of Zn, Cd or main-group metals, DD-RSH-CAM's gap was always wider than the measured one, by 0.7 eV on average. So this gap may be too wide, and levels may lie nearer one edge or both than is given.", "The remaining notes are on the crystal's structure and ground state.", "The gap in r²SCAN is typically 20 to 30% too narrow, by our tests."], "values": {"host_band_gap_eV": 6.66, "stable_charges": [1, -1], "transition_levels": [{"charges": "+1/-1", "above_valence_band_eV": 4.72, "below_conduction_band_eV": 1.93}]}, "structure": {"cell": {"a": 3.474, "c": 8.536}, "sites": [["Sr", "1a", 0, 0, 0], ["Ca", "2d", "1/3", "2/3", 0.3401], ["O", "1b", 0, 0, 0.5], ["O", "2d", "1/3", "2/3", 0.8198]], "relaxed_in": "r²SCAN", "starting_structure": "a calculated one from the Open Quantum Materials Database"}, "ground_state": {"method": "r²SCAN", "program": "our DFT code", "energy_above_hull_meV_per_atom": 25, "magnetic_order": "none"}, "notes_on_the_results": {"notes": ["As the Fermi level rises through the gap, the defect's charge goes from +1 to −1. (+1/−1) lies 4.72 eV above the valence-band top and 1.93 eV below the conduction-band bottom. It takes more than one electron at once (negative U), and there the charge 0 lies 1.43 eV higher.", "Counting from the valence-band top, the study from r²SCAN's energies, in HSE06's gap of 5.0 eV, has (+1/−1) at 3.45 eV. That puts (+1/−1) 1.56 eV below HSE06's conduction-band bottom.", "At a charge of +1, it has 1 O at 0.95 Å. At a charge of −1, it has 1 Ca at 2.05 Å, 3 Sr at 2.12 Å and 3 O at 2.36 Å."]}, "run_times": {"this_property": ["Our DFT code, r²SCAN DFPT permittivity and Born charges with their ground state (6 atoms, 144 k-points, further k-points of its own for the field's response): 25 s on 4 vCPUs (AMD EPYC 7R13).", "Our DFT code, RPA@r²SCAN dielectric matrix at one q-point with its ground state (6 atoms, 9 k-points, 801 empty bands, 150 eV screening cutoff): 5 s on 4 vCPUs (AMD EPYC).", "Our DFT code, DD-RSH-CAM single point (6 atoms, 81 k-points): 14 s on 16 vCPUs (Intel Xeon).", "Our DFT code, DD-RSH-CAM's screened stand-in single point with band energies (6 atoms, 81 k-points, bands at 1 k-point): 14 s on 16 vCPUs (AMD EPYC).", "Our DFT code, r²SCAN single point (6 atoms, 144 k-points): 4 s on 4 vCPUs (AMD EPYC).", "Our DFT code, HSE06 single point with band energies (6 atoms, 81 k-points, bands at 1 k-point): 15 s on 16 vCPUs (AMD EPYC).", "Our DFT code, r²SCAN single point with band energies (6 atoms, 243 k-points, bands at 4 k-points): 5 s on 4 vCPUs (AMD EPYC).", "Our DFT code, r²SCAN DFPT Γ-point phonons, permittivity and Born charges with their ground state (6 atoms, 144 k-points, further k-points of its own for the field's response): 31 s on 4 vCPUs (AMD EPYC).", "pydefect, finite-size charge corrections, 18 runs: 2 s each on 4 vCPUs (AMD EPYC), summing to 36 s.", "Its runs, timed or not, include those on the perfect crystal, and the semilocal search for the defect's structures."]}}